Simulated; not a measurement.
{"formula": "Y5AlGe2", "space_group": "I4/mcm", "property": "electric field gradients and quadrupole couplings", "method": {"name": "r²SCAN", "program": "dft", "known_error": "In our tests on 74 crystals, none a known magnet or with a U, 83 quadrupole couplings lay typically 10% from the measured ones, but small ones can be far off, and in four salts with nearly degenerate d orbitals Fe's Mössbauer splittings were mostly 1.6 to 3 times too large."}, "notes": ["The gradients are for atoms at rest. Vzz is the tensor's principal value of largest size. A coupling is the size of eQVzz/h, for the isotope's tabulated quadrupole moment Q (Stone, IAEA, INDC(NDS)-0833, 2021). A site's number counts its element's sites in the structure's order.", "The gradients are those of the magnetic state, whose order, uneven filling of the orbitals or slight distortion can give a site a gradient or an asymmetry that the structure's symmetry forbids. Where it makes a site's atoms differ, the largest is given. An NQR line leaves out the hyperfine field of that order, which would split it."], "caution": "Some of these results are doubtful; see the notes after them.", "structure": {"cell": {"a": 7.802, "c": 13.737}, "sites": [["Y", "4c", 0, 0, 0], ["Y", "16l", 0.1613, 0.6613, 0.1414], ["Al", "4a", 0, 0, 0.25], ["Ge", "8h", 0.3567, 0.8567, 0]], "relaxed_in": "r²SCAN", "starting_structure": "a guess, made by putting other elements into a known structure and scaling its cell"}, "values": {"sites": {"Y1": {"Vzz_1e21_V_per_m2": 7.94, "asymmetry": 0.0}, "Y2": {"Vzz_1e21_V_per_m2": 1.48, "asymmetry": 0.91}, "Al": {"Vzz_1e21_V_per_m2": -0.27, "asymmetry": 0.0, "Vzz_axis": "along c (towards a neighbouring Y)", "isotope": "27Al", "quadrupole_coupling_size_MHz": 0.941, "highest_NQR_line_MHz": 0.282}, "Ge": {"Vzz_1e21_V_per_m2": 4.7, "asymmetry": 0.73, "isotope": "73Ge", "quadrupole_coupling_size_MHz": 22.3, "highest_NQR_line_MHz": 3.54}}}, "ground_state": {"method": "r²SCAN", "program": "dft", "energy_above_hull_meV_per_atom": 36, "magnetic_order": "antiferromagnetic"}, "notes_on_the_results": {"notes": ["By Löwdin's projections, Al's p orbital along the axis of Vzz holds 0.97 electrons, and the two across it 0.96 each on average. These counts move charge from anions to cations, so they compare only between sites with like neighbours, and to about 0.03 electron. In our tests an imbalance of under 0.2 electron followed the gradient poorly.", "At Y1, Y2 and Ge, a coarser mesh of k-points may change the gradient by up to a quarter, or by 0.04 × 10²¹ V/m² where it is small.", "Where the asymmetry is near 1, Vzz's sign and axis say little.", "The remaining notes are on the crystal's structure and ground state.", "Each spin is spread over several atoms or lies between them. The spin density's absolute value adds up to 0.83 μB per formula unit, and the moments within atomic spheres, without their signs, to 0.18. The state that counts as parallel spins has a net moment of 0.66 μB per formula unit. DFT often gives a metal weak moments that the real one lacks, so this one's may not be real."]}, "run_times": {"this_property": ["r²SCAN single point with electric field gradients, 2 runs (16 atoms, spin-polarised): 4.3 min (245 k-points) and 13 min (432 k-points) on 4 vCPUs (Intel Xeon).", "r²SCAN single point (16 atoms, 245 k-points, spin-polarised): 7.0 min on 4 vCPUs (Intel Xeon).", "Together these used 98 vCPU-minutes."]}}